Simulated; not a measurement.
{"formula": "BaAuScSe2S", "space_group": "Cmcm", "property": "electric field gradients and quadrupole couplings", "method": {"name": "r²SCAN", "program": "dft", "known_error": "These runs use's own PAW data, which differ from the ground state's."}, "notes": ["The gradients are for atoms at rest. Vzz is the tensor's principal value of largest size. A coupling is the size of eQVzz/h, for the isotope's tabulated quadrupole moment Q (Stone, IAEA, INDC(NDS)-0833, 2021).", "Spin–orbit coupling is left out, which can move the gradients at and beside Au. In our tests it moved some heavy elements' by next to nothing, and Bi's in Bi₂Se₃ by over half.", "The remaining notes are on the crystal's structure and ground state.", "The gap in r²SCAN is typically 20 to 30% too narrow, by our tests."], "structure": {"cell": {"a": 4.093, "b": 13.878, "c": 10.278}, "sites": [["Ba", "4c", 0, 0.2558, 0.25], ["Au", "4c", 0, 0.5351, 0.25], ["Sc", "4a", 0, 0, 0], ["Se", "8f", 0, 0.3662, 0.5404], ["S", "4c", 0, 0.9291, 0.25]], "relaxed_in": "r²SCAN", "starting_structure": "a calculated one from the Open Quantum Materials Database"}, "values": {"sites": {"Ba": {"Vzz_1e21_V_per_m2": 3.42, "asymmetry": 0.6, "isotope": "137Ba", "quadrupole_coupling_size_MHz": 19.5, "highest_NQR_line_MHz": 10.3}, "Au": {"Vzz_1e21_V_per_m2": -4.14, "asymmetry": 0.41, "Vzz_axis": "along c", "isotope": "197Au", "quadrupole_coupling_size_MHz": 54.8, "highest_NQR_line_MHz": 28.1}, "Sc": {"Vzz_1e21_V_per_m2": 1.66, "asymmetry": 0.2, "isotope": "45Sc", "quadrupole_coupling_size_MHz": 8.86, "highest_NQR_line_MHz": 1.89}, "Se": {"Vzz_1e21_V_per_m2": 15.2, "asymmetry": 0.26}, "S": {"Vzz_1e21_V_per_m2": -3.86, "asymmetry": 0.73, "isotope": "33S", "quadrupole_coupling_size_MHz": 6.49, "highest_NQR_line_MHz": 3.52}}}, "ground_state": {"method": "r²SCAN", "program": "dft", "energy_above_hull_meV_per_atom": 93, "magnetic_order": "none"}, "notes_on_the_results": {"notes": ["By Löwdin's projections in the DFT code, Au's d orbitals hold 9.71 electrons, and dxy + dx²−y² − (dxz + dyz)/2 − dz² is +0.02, with z along the axis of Vzz. These counts move charge from anions to cations, so they compare only between sites with like neighbours, and to about 0.03 electron. A positive imbalance makes Vzz more positive, but uneven p orbitals, which aren't counted, often outweigh it.", "The gradient at Au is less sure than the known error says. Those of linear gold(I) were 11 to 38% too small, and those of square-planar gold(III) up to 1.9 mm/s off, most of all where the measured one is near zero."]}, "run_times": {"this_property": ["r²SCAN single point with electric field gradients (12 atoms, 144 k-points): 16 s on 4 vCPUs (Intel Xeon).", "r²SCAN single point (12 atoms, 144 k-points): 29 s on 4 vCPUs (AMD EPYC).", "Together these used 3.0 vCPU-minutes."]}}